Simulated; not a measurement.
{"formula": "K2ZnSb(SH)S3", "space_group": "P-1", "property": "point defect", "of": {"defect": "Br on S's site", "site": ["S", "2i", 0.0062, 0.8049, 0.2948]}, "method": {"name": "r²SCAN supercell at one k-point, searched from several starting structures in PBEsol, corrected for its size, and set against HSE06's band edges", "program": "VASP 6.6.1, with our DFT code for the band edges and the permittivity, and pydefect 0.10.1 for the correction"}, "notes": ["The remaining notes are on the crystal's structure and ground state.", "The gap in r²SCAN is typically 20 to 30% too narrow, by our tests."], "caution": "Some of these results are doubtful; see the notes after them.", "values": {"host_band_gap_eV": 3.69, "stable_charges": [1, 0, -1], "transition_levels": [{"charges": "+1/0", "above_valence_band_eV": 1.99, "below_conduction_band_eV": 1.7}, {"charges": "0/-1", "above_valence_band_eV": 2.34, "below_conduction_band_eV": 1.35}], "formation_energy_with_fermi_level_at_valence_band_top_eV": {"+1": -0.15, "0": 1.83, "-1": 4.17}, "formation_energy_with_fermi_level_in_mid_gap_eV": 1.69, "growth_for_these_energies": {"chemical_potentials_from_elements_at_0_K_eV": {"Br": -1.43, "S": 0.0}, "in_equilibrium_with": ["solid ZnS from the Materials Project", "solid KSbS₂ from the Materials Project", "solid KBr from the Materials Project", "solid K₃SbS₄ from the Materials Project"]}, "unpaired_electrons": {"+1": 0, "0": 1, "-1": 0}, "capture_of_a_carrier": {"charge_before": 0, "captures": "hole", "zero_phonon_line_eV": 1.99, "relaxation_energy_eV": 0.93, "mean_phonon_energy_meV": 19, "huang_rhys_factor": 49.0, "classical_barrier_to_nonradiative_capture_eV": 0.3, "emission_peak_if_radiative_eV": 1.06, "emission_width_at_300_K_eV": 0.53}}, "structure": {"cell": {"a": 7.101, "b": 7.383, "c": 8.703, "alpha": 78.2, "beta": 89.04, "gamma": 86.51}, "sites": [["K", "2i", 0.205, 0.154, 0.0563], ["K", "2i", 0.268, 0.8866, 0.5828], ["Zn", "2i", 0.2617, 0.6241, 0.2147], ["Sb", "2i", 0.2523, 0.395, 0.6188], ["H", "2i", 0.4009, 0.6319, 0.9069], ["S", "2i", 0.0062, 0.8049, 0.2948], ["S", "2i", 0.2192, 0.6129, 0.9501], ["S", "2i", 0.3041, 0.3216, 0.3589], ["S", "2i", 0.4956, 0.1804, 0.7573]], "relaxed_in": "r²SCAN", "starting_structure": "a calculated one from the Open Quantum Materials Database"}, "ground_state": {"method": "r²SCAN", "program": "our DFT code", "energy_above_hull_meV_per_atom": 0, "magnetic_order": "none"}, "notes_on_the_results": {"notes": ["Charges from +3 to −1 were calculated, in a supercell of 54 atoms whose images lie 10.6 Å apart. There, at one mean-value k-point, away from Γ, VASP relaxed 19 defect structures with PBEsol, and then, with r²SCAN, the best at each charge that the defect held. A relaxation stops, often at its first step in the second functional, once it is predicted to gain under 4 meV more in the first or 8 meV in the second, and that gain is counted. One that runs out of steps may have up to 50 meV left. The size correction (after Kumagai and Oba) uses a static permittivity of 6.4 to 9.7 by axis. Of three sites it is on the one that is lowest at a charge of +1, by 0.05 and 0.06 eV in PBEsol. Its other charges were started only there, and on another site its levels may differ. Of the four sites that S has, only three were calculated.", "Aligned by the mean electrostatic potential, HSE06's valence-band top lies 0.36 eV below r²SCAN's, and its conduction-band bottom 0.20 eV above r²SCAN's, whose gap is 3.13 eV with the supercell's settings. These values leave out spin–orbit coupling, which narrows the ground state's gap by 0.03 eV. Unless it is said below, a deep level stays put while those edges move, so its depth changes by that edge's shift.", "At a charge of +1, it has 1 Zn at 2.65 Å and 1 Sb at 3.02 Å, where S had 1 Zn at 2.37 Å and 1 Sb at 2.44 Å. At a charge of 0, with one unpaired electron and 52% of the atoms' spin on one Sb, it has 1 Zn at 2.56 Å, where S had 1 Zn at 2.37 Å and 1 Sb at 2.44 Å (of which 1 Sb is now 3.37 Å away), and one Sb atom has moved 0.8 Å away from the defect's site. At a charge of −1, it has 1 Zn at 2.52 Å, where S had 1 Zn at 2.37 Å and 1 Sb at 2.44 Å (of which 1 Sb is now 3.65 Å away), and one Sb atom has moved 1.1 Å away from the defect's site.", "By these energies the crystal can't form from H₂ at 1000 K and 1 bar (−0.71 eV for H), so the growth that needs the least of that gas is taken, whether or not it is the best.", "At a charge of 0 the defect can capture a hole from the valence-band top, which frees 1.99 eV. The atoms then move, by 9.3 amu^½ Å in mass-weighted distance, and give 0.93 eV to phonons, so the emission peaks at 1.06 eV. Of that relaxation, 0.17 eV is the correction for the cell's size, mostly for the ions' polarisation beyond it. The motion and its forces are only those within the cell. By the forces that set off that motion, the phonons' mean energy is 19 meV, and so the Huang–Rhys factor is 49. That makes the band 0.31 eV wide at half its height in the cold, and 0.53 eV at 300 K. The two states' parabolas cross 0.30 eV up, which is the classical barrier to capture without light. Any error in HSE06's gap passes into these energies. Stiff modes rule the phonons' mean energy, so the Huang–Rhys factor is a lower bound. The hole is taken from its band's edge, though by this method it first traps itself in this crystal, by perhaps 0.25 eV, which would lower the zero-phonon line by as much. In our tests in GaN, this method's emission peaks were 0.15 to 0.9 eV too low.", "With the Fermi level less than 0.15 eV above the valence-band top its energy is below zero, so it would form until it had pushed the Fermi level back.", "Only the nearest neighbours are listed, so longer bonds may be left out. HSE06 often makes so wide a gap too narrow, by a few tenths of an eV or, in the widest, by over 2 eV, so levels may lie further from one edge or both than is given, and one just inside the true gap may be missed. The edges' error also passes into the formation energies of charged states, and of those with a shallow or localised carrier."], "on_the_method": {"known_error": "Twenty donors' levels were 0.15 eV from measured ones on average, but the seven deeper than 0.1 eV were 0.4 off and the worst 1.4; formation energies were 0.5 eV off for Schottky and Frenkel pairs, nearly all in halides, and a like calculation of neutral oxygen vacancies was 0.8 eV off."}}, "run_times": {"this_property": ["Our DFT code, r²SCAN single point (18 atoms, 24 k-points): 14 s on 4 vCPUs (AMD EPYC).", "Our DFT code, HSE06 single point with band energies (18 atoms, 18 k-points, bands at 5 k-points): 3.5 min on 16 vCPUs (AMD EPYC).", "Our DFT code, r²SCAN single point with band energies (18 atoms, 48 k-points, bands at 4 k-points): 6 s on 16 vCPUs (AMD EPYC).", "Our DFT code, r²SCAN DFPT Γ-point phonons, permittivity and Born charges with their ground state (18 atoms, 24 k-points, further k-points of its own for the field's response): 75 s on 16 vCPUs (AMD EPYC).", "pydefect, finite-size charge corrections, 20 runs: 2 to 4 s each on 4 vCPUs, summing to 48 s.", "Its runs, timed or not, include those on the perfect crystal, and any on an element, but not those behind its hull of competing phases."]}}